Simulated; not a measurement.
{"material": "amorphous La₂Si₂O₇", "defect": "Zn in place of La", "method": "These results are calculated by density functional theory, in the hybrid HSE06 unless a key names another functional. The film is modelled by 6 periodic cells, with no surface, which were chosen from 8 for a low energy, a wide gap and few dangling bonds. First the learned potential PET-MAD-S 1.6 quenched them from the melt at about 70 K/ps, with springs to keep hot anions from pairing. r²SCAN then aged each by keeping whichever of over 100 local disturbances lowered it, and r²SCAN+rVV10 relaxed it to zero stress. Plain r²SCAN then relaxed its atoms once more. Each site is a random La atom of a cell. The film only relaxes about the defect, and isn't melted or annealed with it, so an impurity that was there during growth may be bonded otherwise. Our plane-wave PAW DFT code relaxed each charge at fixed volume and spin, first in r²SCAN (500 eV) from distorted starts and from the neighbouring charges' structures, and then in HSE06 (450 eV) from the best of those, at Γ. Spin–orbit coupling and zero-point motion are left out. Charged cells have Kumagai and Oba's correction, and vertical levels that of Gake et al., both in our own code, with the film's dielectric constants from perturbation theory in r²SCAN, at Γ in one to three of its cells.", "known_error": "In our tests, mostly on vacancies, H and main-group guests in oxides and nitrides, a site's thermodynamic level in HSE06 moved by 0.05 eV in VASP at the same structures (root mean square), by 0.2 in a cell four times as large, and by 0.2 with 60% more starts, which moved a mean of six sites by 0.1. Most hardly moved, and a few by 1 eV or more. Those starts moved HSE06's vertical levels by 0.4 eV, and formation energies in both HSE06 and r²SCAN by 0.2, apart from two sites in Si₃N₄. Where we compared them, HSE06's gaps of such cells lay from about 1.5 eV under measured ones (SiO₂ and AlN) to about 1 over (Nb₂O₅), so whether a level near an edge is in a real film's gap isn't settled.", "check_against_measurements": "In HSE06, eleven vertical levels in amorphous oxides were 0.9 eV from measured absorption, photoemission and detrapping energies (root mean square), which misses our bar of 0.6, though an absorption also has the attraction that these leave out. The error in a change was 1.2 eV, against 2.1 for predicting none. HSE06's thermodynamic levels in two silicate glasses failed against redox potentials in melts: under 80% of pairs were in order, and changes were worse than predicting none. A melt compensates each charge and these cells don't, and the errors follow the defect's charge, by about 1 eV for each unit.", "definitions": "A level is the Fermi level at which two relaxed charges are equal in energy, whatever barrier lies between them. A vertical level keeps the atoms of its first charge, and has no attraction between electron and hole. Each method's edges are its own highest filled and lowest empty levels of the same cell with nothing added. They can be tail states, and they and the film's own traps can lie on the miscoordinated atoms that a fast quench leaves. U is the level at which a charge gains an electron less that at which it loses one. It is given only at sites where every carrier is on or beside the defect, and the spin on the Zn changes in both steps with no bond between anions made or broken, so its mean needn't be the difference of the mean levels. A carrier counts as spread if under about half of it lies in a sphere of 15 atoms' volume. So small a cell can't hold a shallow, hydrogen-like state. A state with no unpaired electron is spin-restricted. Each method has its own state of each charge, which is the lowest that it found, except that one with a spread carrier has to be 0.7 eV lower to count, and one with a carrier trapped elsewhere 0.5 eV. Charges that weren't tried can be lower, as the film itself can trap further carriers. A bond is any contact within 0.45 Å of the covalent radii's sum that no third atom bridges at over 80°. Formation energies have the Fermi level at the method's own valence edge, and exchange atoms with hcp Zn and double hcp La. They leave out what the glass itself gained, where undoing the defect shows a gain. If the Zn held all the change, its formal valence would be the charge plus 3. An atom's spin or share is that in its Voronoi cell.", "charges_tried": ["0", "−1"], "site": "3 of 6", "place_angstrom": [2.43, 9.13, 9.3], "bonds_of_the_La_that_was_there_in_r2scan": "O at 2.25, O at 2.36, O at 2.48, O at 2.56, O at 2.63, O at 2.63, O at 2.69, O at 3.11 Å", "the_host_cells_atoms_by_number_of_bonds_in_r2scan": {"La": {"6": 5, "7": 5, "8": 8, "9": 2}, "O": {"2": 6, "3": 41, "4": 23}, "Si": {"4": 20}}, "structure_before_relaxing_made_from_the_r2scan_host": {"lattice_angstrom": [[11.81, 0.289, 0.08], [0.31, 12.136, 0.123], [0.08, 0.119, 11.095]], "positions_angstrom": {"La1": [2.9, 0.61, 9.01], "La2": [9.07, 11.28, 7.89], "La3": [2.31, 6.81, 6.13], "La4": [4.66, 9.2, 4.37], "La5": [11.25, 7.56, 8.66], "La6": [0.6, 5.82, 1.47], "La7": [6.81, 10.69, 10.8], "La8": [9.57, 10.45, 2.65], "La9": [7.9, 5.48, 3.85], "La10": [0.97, 10.53, 6.26], "La11": [8.56, 6.99, 11.6], "La12": [9.14, 1.71, 4.58], "La13": [5.06, 5.18, 8.79], "La14": [9.19, 1.2, 11.03], "La15": [0.87, 11.96, 1.95], "La16": [0.75, 3.51, 7.18], "La17": [5.68, 0.38, 2.59], "La18": [8.43, 3.97, 7.58], "La19": [3.41, 3.12, 1.04], "O20": [3.61, 7.03, 4.22], "O21": [7.1, 0.71, 9.63], "O22": [8.94, 7.86, 9.38], "O23": [3.94, 8.6, 0.26], "O24": [1.64, 11.87, 4.22], "O25": [6.65, 7.6, 4.76], "O26": [5.0, 1.09, 6.69], "O27": [6.82, 0.6, 4.6], "O28": [8.92, 9.14, 4.76], "O29": [3.34, 6.92, 8.65], "O30": [2.51, 10.79, 0.04], "O31": [4.67, 9.29, 6.69], "O32": [6.91, 8.97, 8.21], "O33": [2.03, 9.01, 4.79], "O34": [6.86, 9.89, 3.4], "O35": [3.17, 5.23, 2.19], "O36": [11.98, 10.16, 3.12], "O37": [2.94, 4.69, 10.07], "O38": [4.77, 1.83, 10.42], "O39": [10.56, 5.8, 10.9], "O40": [9.24, 3.58, 9.91], "O41": [4.37, 11.6, 4.32], "O42": [10.91, 11.25, 0.69], "O43": [5.34, 5.19, 3.84], "O44": [10.7, 5.78, 3.21], "O45": [1.29, 7.5, 2.7], "O46": [10.44, 9.49, 6.88], "O47": [10.03, 0.85, 8.82], "O48": [5.5, 2.84, 2.14], "O49": [9.65, 4.89, 5.37], "O50": [5.05, 7.22, 2.17], "O51": [1.03, 3.55, 1.19], "O52": [6.73, 11.1, 6.85], "O53": [10.39, 2.67, 6.82], "O54": [5.1, 10.7, 8.98], "O55": [7.32, 4.92, 1.54], "O56": [7.09, 2.51, 0.25], "O57": [8.72, 7.52, 6.82], "O58": [2.34, 10.97, 8.01], "O59": [1.3, 5.56, 8.09], "O60": [6.45, 3.23, 8.85], "O61": [10.83, 12.27, 6.54], "O62": [1.3, 6.91, 10.31], "O63": [0.58, 4.98, 5.29], "O64": [9.18, 10.7, 10.1], "O65": [11.88, 3.7, 9.9], "O66": [11.14, 1.9, 0.81], "O67": [4.91, 10.83, 1.3], "O68": [2.7, 1.45, 5.34], "O69": [0.65, 1.19, 7.76], "O70": [4.4, 5.44, 6.44], "O71": [7.17, 6.17, 8.38], "O72": [11.66, 9.65, 9.78], "O73": [9.96, 8.83, 0.77], "O74": [7.87, 11.76, 1.43], "O75": [10.86, 7.32, 5.41], "O76": [6.65, 8.42, 11.42], "O77": [1.23, 8.38, 7.42], "O78": [2.95, 1.18, 2.58], "O79": [3.14, 2.72, 7.54], "O80": [4.57, 3.16, 5.2], "O81": [2.78, 9.71, 2.43], "O82": [7.78, 1.22, 6.79], "O83": [5.24, 6.3, 10.8], "O84": [10.06, 0.36, 3.17], "O85": [8.05, 2.83, 2.81], "O86": [6.83, 4.41, 5.77], "O87": [8.32, 7.65, 2.77], "O88": [1.84, 1.67, 10.84], "O89": [10.46, 5.19, 8.32], "Si90": [5.71, 10.0, 7.66], "Si91": [2.77, 0.45, 4.03], "Si92": [7.58, 8.55, 3.9], "Si93": [3.86, 2.16, 6.22], "Si94": [6.98, 3.34, 1.68], "Si95": [10.54, 10.11, 10.84], "Si96": [2.23, 5.96, 9.38], "Si97": [3.55, 10.04, 1.01], "Si98": [6.31, 2.08, 9.98], "Si99": [10.89, 1.29, 7.54], "Si100": [7.85, 7.6, 8.21], "Si101": [5.18, 7.51, 0.56], "Si102": [0.5, 2.51, 0.08], "Si103": [10.47, 4.58, 9.84], "Si104": [1.49, 8.96, 3.25], "Si105": [4.2, 6.11, 3.05], "Si106": [10.94, 5.74, 4.8], "Si107": [9.76, 8.39, 5.94], "Si108": [5.27, 4.61, 5.38], "Si109": [6.45, 0.54, 6.17], "Zn110": [2.43, 9.13, 9.3]}}, "gap_in_hse06_ev": 5.94, "gap_in_r2scan_ev": 4.68, "levels": [{"charges": "0/−1", "above_valence_edge_in_hse06_ev": 1.14, "below_conduction_edge_in_hse06_ev": 4.8, "above_valence_edge_in_r2scan_ev": 0.45, "notes_on_hse06": ["Here the spin changes on the atoms beside the Zn, and hardly on the Zn itself."]}], "vertical_levels": [{"from_charge": "0", "to_charge": "−1", "above_valence_edge_in_hse06_ev": 3.13, "below_conduction_edge_in_hse06_ev": 2.81}, {"from_charge": "−1", "to_charge": "0", "above_valence_edge_in_hse06_ev": -0.09, "below_conduction_edge_in_hse06_ev": 6.03, "notes_on_hse06": ["Here it lies within the valence band."]}], "states_in_hse06": [{"charge": "0", "unpaired_electrons": 1, "carriers": "on or beside the defect", "lowest_of_the_charges_tried_at_fermi_levels": "below 1.14 eV", "formation_energy_in_r2scan_ev": 7.61, "bonds_of_the_added_Zn": "O at 1.87, O at 1.90, O at 2.16, O at 2.23 Å", "atoms_with_most_spin": [{"atom": "O77", "spin": 0.85, "from_the_added_atom_angstrom": 2.2, "bonds": "Zn at 2.16, La at 2.39, La at 2.53, La at 3.12 Å"}, {"atom": "O59", "spin": 0.11, "from_the_added_atom_angstrom": 3.6, "bonds": "Si at 1.67, La at 2.41, La at 2.60, La at 2.71 Å"}], "other_minima": [{"uncorrected_energy_over_this_in_hse06_ev": 0.1, "unpaired_electrons": 1}], "unpaired_electrons_tried_in_either_method": [1], "starts": {"HSE06": 3, "r²SCAN": 9}, "largest_force_ev_per_angstrom": 0.014, "relaxed_positions_of_atoms_that_moved_over_0.15_angstrom": {"La1": [2.81, 0.32, 9.14], "La2": [9.4, 11.06, 7.79], "La3": [1.94, 6.68, 5.6], "La5": [11.3, 7.51, 9.03], "La7": [6.67, 10.86, 10.77], "La8": [9.51, 10.43, 2.51], "La9": [7.71, 5.41, 3.95], "La10": [1.16, 10.91, 6.11], "La11": [8.39, 6.93, 11.61], "La13": [5.19, 5.53, 8.61], "La15": [0.81, 11.84, 1.72], "La16": [0.91, 3.53, 7.47], "O20": [3.67, 7.13, 4.11], "O21": [7.06, 0.92, 9.6], "O22": [8.88, 7.68, 9.47], "O23": [4.08, 8.65, 0.15], "O24": [1.68, 11.9, 3.93], "O25": [6.79, 7.55, 4.86], "O26": [5.16, 1.08, 6.56], "O27": [6.95, 0.51, 4.55], "O28": [9.14, 9.03, 4.61], "O29": [3.48, 7.27, 8.87], "O34": [6.99, 9.78, 3.44], "O36": [12.03, 10.04, 2.86], "O37": [3.21, 4.91, 9.98], "O41": [4.37, 11.5, 4.19], "O42": [10.78, 11.25, 0.51], "O43": [5.19, 5.14, 3.85], "O44": [10.71, 5.56, 3.32], "O45": [1.14, 7.32, 3.22], "O46": [11.0, 9.71, 6.31], "O49": [9.47, 4.8, 5.45], "O50": [5.11, 7.1, 2.03], "O52": [6.93, 11.09, 6.84], "O53": [10.54, 2.8, 7.04], "O54": [5.18, 10.88, 8.87], "O57": [9.07, 8.25, 7.06], "O58": [2.45, 10.72, 7.95], "O59": [1.48, 5.78, 8.1], "O60": [6.32, 3.46, 8.94], "O61": [10.93, 12.43, 6.46], "O62": [1.29, 6.82, 10.48], "O63": [0.45, 4.72, 5.43], "O64": [8.9, 10.79, 10.07], "O68": [2.73, 1.12, 5.41], "O69": [0.71, 1.06, 7.8], "O70": [4.08, 5.45, 6.35], "O71": [7.35, 6.28, 7.86], "O72": [11.08, 9.84, 9.28], "O73": [9.98, 8.8, 0.58], "O75": [10.88, 7.12, 5.51], "O76": [6.77, 8.7, 11.65], "O77": [1.3, 8.09, 7.42], "O78": [3.16, 1.33, 2.62], "O79": [3.12, 2.42, 7.6], "O80": [4.26, 3.13, 5.21], "O81": [2.82, 9.38, 2.37], "O82": [7.93, 1.28, 6.71], "O83": [5.82, 6.59, 10.61], "O86": [6.54, 4.36, 5.87], "O87": [8.34, 7.47, 2.79], "Si90": [5.85, 10.08, 7.64], "Si92": [7.72, 8.44, 3.92], "Si93": [3.84, 1.97, 6.24], "Si95": [10.3, 10.15, 10.65], "Si96": [2.38, 6.2, 9.45], "Si98": [6.23, 2.23, 10.0], "Si100": [7.97, 7.71, 8.16], "Si101": [5.35, 7.67, 0.5], "Si106": [10.83, 5.53, 4.91], "Si107": [10.09, 8.5, 5.82], "Si108": [5.01, 4.56, 5.39], "Si109": [6.62, 0.53, 6.13], "Zn110": [3.12, 8.99, 8.17]}}, {"charge": "−1", "unpaired_electrons": 0, "lowest_of_the_charges_tried_at_fermi_levels": "above 1.14 eV", "formation_energy_in_r2scan_ev": 8.06, "correction_included_in_hse06_ev": 0.28, "bonds_of_the_added_Zn": "O at 1.90, O at 1.92, O at 2.05, O at 2.25 Å", "unpaired_electrons_tried_in_either_method": [0], "starts": {"HSE06": 2, "r²SCAN": 7}, "largest_force_ev_per_angstrom": 0.015, "relaxed_positions_of_atoms_that_moved_over_0.15_angstrom": {"La1": [2.8, 0.33, 9.14], "La2": [9.25, 11.13, 7.89], "La3": [1.97, 6.71, 5.69], "La5": [11.43, 7.66, 8.71], "La7": [6.65, 10.9, 10.8], "La11": [8.36, 6.98, 11.46], "La13": [5.12, 5.43, 8.69], "La16": [0.88, 3.48, 7.43], "O21": [7.11, 0.88, 9.6], "O23": [4.02, 8.66, 0.13], "O26": [5.14, 1.07, 6.59], "O28": [9.09, 8.94, 4.53], "O29": [3.44, 7.18, 8.89], "O30": [2.45, 10.9, 0.17], "O36": [11.98, 10.06, 2.91], "O37": [3.15, 4.87, 10.07], "O39": [10.44, 5.74, 11.03], "O42": [10.79, 11.26, 0.59], "O44": [10.67, 5.56, 3.29], "O45": [1.12, 7.32, 3.1], "O46": [10.58, 9.49, 6.62], "O49": [9.52, 4.77, 5.44], "O52": [6.87, 11.03, 6.76], "O53": [10.51, 2.69, 6.95], "O54": [5.24, 10.82, 8.86], "O57": [8.74, 7.63, 6.71], "O58": [2.49, 10.72, 8.02], "O59": [1.51, 5.63, 8.08], "O60": [6.32, 3.38, 8.93], "O62": [1.19, 6.79, 10.39], "O63": [0.47, 4.7, 5.39], "O64": [8.92, 10.79, 10.16], "O68": [2.74, 1.26, 5.4], "O69": [0.7, 1.06, 7.87], "O70": [4.22, 5.51, 6.39], "O71": [7.32, 6.14, 8.24], "O72": [11.18, 9.88, 9.4], "O74": [7.8, 11.89, 1.45], "O75": [10.92, 7.12, 5.47], "O76": [6.72, 8.7, 11.56], "O77": [1.33, 8.27, 7.22], "O79": [3.15, 2.49, 7.61], "O80": [4.4, 3.18, 5.26], "O81": [2.76, 9.41, 2.33], "O82": [7.91, 1.16, 6.73], "O83": [5.72, 6.56, 10.66], "O86": [6.67, 4.43, 5.84], "O87": [8.27, 7.46, 2.66], "Si92": [7.64, 8.43, 3.79], "Si95": [10.33, 10.16, 10.73], "Si96": [2.32, 6.11, 9.44], "Si101": [5.29, 7.68, 0.5], "Si106": [10.86, 5.52, 4.88], "Si107": [9.88, 8.32, 5.81], "Si108": [5.12, 4.62, 5.4], "Zn110": [3.04, 8.9, 8.15]}}]}